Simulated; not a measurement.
{"formula": "CaGeSiO5", "space_group": "C2/c", "property": "lattice thermal conductivity", "of": {"temperature_K": 600}, "method": {"name": "the phonons' Boltzmann equation with three-phonon, four-phonon and isotope scattering, and wave-like tunnelling between branches, on forces from r²SCAN", "program": "The DFT code, phono3py 4.13 and FourPhonon 1.3, with our own scripts for the force constants", "known_error": "In our test of r²SCAN near 300 K on 44 crystals that are bonded in three dimensions, it lay typically 13% above single crystals' measured values and 50% above polycrystals', and one in ten was off by a factor of 2."}, "notes": ["The crystal is taken as perfectly ordered, and any mixing of its elements on one kind of site, as in a solid solution, would usually lower the conductivity, and greatly if their masses differ widely.", "The conductivity is a mean over directions, for the perfect lattice as it is at 0 K, whether or not that survives to this temperature.", "The force constants were fitted to the forces in 86 randomly displaced supercells, with Born charges found by perturbation theory with r²SCAN.", "The strongest bonds set the cubic forces' share, which says little of a loosely held atom.", "The carriers' medians are weighted by the heat that each mode carries, and that of the free path needn't be the product of the other two. These medians follow whichever modes still carry the heat, so more scattering can raise them.", "Branches are counted from the lowest at each wavevector.", "The phonons' mesh has 490 wavevectors, and a listed mode's share of the heat is that of all its equivalent wavevectors together. The modes nearest Γ also stand for the longer waves that the mesh misses, so their shares, and those of the lowest frequencies, depend on the mesh.", "Tunnelling between branches is in the conductivity, and is left out of the shares of the heat and of the medians.", "An element's sites are numbered in the order in which the structure lists them.", "Wavevectors q are in the reciprocal axes of the conventional cell.", "The remaining notes are on the crystal's structure and ground state.", "The gap in r²SCAN is typically 20 to 30% too narrow, by our tests."], "structure": {"cell": {"a": 6.483, "b": 8.606, "c": 6.767, "beta": 113.52}, "sites": [["Ca", "4e", 0, 0.3326, 0.25], ["Ge", "4a", 0, 0, 0], ["Si", "4e", 0, 0.6843, 0.25], ["O", "4e", 0, 0.0714, 0.25], ["O", "8f", 0.1014, 0.2063, 0.6121], ["O", "8f", 0.1887, 0.433, 0.9148]], "relaxed_in": "r²SCAN", "starting_structure": "a calculated one from the Open Quantum Materials Database"}, "values": {"conductivity_W_per_m_K": 3.9, "conductivity_by_axis_W_per_m_K": {"a": 3.5, "b": 4.1, "c": 3.6}, "principal_conductivities_W_per_m_K": [3.3, 4.1, 4.3], "isotopically_pure_conductivity_W_per_m_K": 3.9, "conductivity_in_100_nm_grains_W_per_m_K": 3.2, "conductivity_by_axis_within_one_100_nm_grain_W_per_m_K": {"a": 3.0, "b": 3.5, "c": 3.0}, "frequency_below_which_heat_is_carried_in_100_nm_grains_cm-1": {"50%": 102, "90%": 371}, "percent_of_heat_by_the_lowest_three_branches_in_100_nm_grains": 57, "lattice_thermal_diffusivity_mm2_per_s": 1.1, "isochoric_heat_capacity_MJ_per_m3_K": 3.4, "heat_carriers": {"median_free_path_nm": 13, "median_speed_km_per_s": 4.1, "median_lifetime_ps": 2.8, "percent_of_heat_capacity_that_carries_half_the_heat": 0.6}, "frequency_below_which_heat_is_carried_cm-1": {"50%": 80, "90%": 322}, "percent_of_heat_by_frequency_cm-1": {"0 to 50": 15, "50 to 100": 44, "100 to 150": 13, "150 to 200": 8, "200 to 250": 5, "250 to 300": 4, "300 to 350": 2, "350 to 400": 2, "400 to 450": 1, "450 to 500": 1, "over 500": 5}, "percent_of_heat_by_branch": {"1": 19, "2": 25, "3": 21, "4": 4, "5": 6, "6": 3, "7 to 48": 22}, "modes_that_carry_the_most_heat": [{"branch": 3, "at": "q = (0, 0, 1/7)", "equivalent_wavevectors": 2, "frequency_cm-1": 64, "speed_km_per_s": 8.0, "lifetime_ps": 12, "percent_of_heat": 4.4}, {"branch": 3, "at": "q = (0, 1/5, 0)", "equivalent_wavevectors": 2, "frequency_cm-1": 72, "speed_km_per_s": 9.2, "lifetime_ps": 8.6, "percent_of_heat": 4.3}, {"branch": 3, "at": "q = (1/7, 0, −1/7)", "equivalent_wavevectors": 2, "frequency_cm-1": 60, "speed_km_per_s": 6.9, "lifetime_ps": 10, "percent_of_heat": 2.9}, {"branch": 2, "at": "q = (0, 1/5, 1/7)", "equivalent_wavevectors": 4, "frequency_cm-1": 56, "speed_km_per_s": 5.2, "lifetime_ps": 10, "percent_of_heat": 2.7}, {"branch": 3, "at": "q = (1/7, 1/5, 0)", "equivalent_wavevectors": 4, "frequency_cm-1": 93, "speed_km_per_s": 7.9, "lifetime_ps": 3.8, "percent_of_heat": 2.4}, {"branch": 2, "at": "q = (1/7, 1/5, −1/7)", "equivalent_wavevectors": 4, "frequency_cm-1": 56, "speed_km_per_s": 5.4, "lifetime_ps": 8.1, "percent_of_heat": 2.3}, {"branch": 1, "at": "q = (1/7, 0, 0)", "equivalent_wavevectors": 2, "frequency_cm-1": 32, "speed_km_per_s": 3.9, "lifetime_ps": 24, "percent_of_heat": 2.0}, {"branch": 2, "at": "q = (0, 0, 1/7)", "equivalent_wavevectors": 2, "frequency_cm-1": 37, "speed_km_per_s": 5.3, "lifetime_ps": 13, "percent_of_heat": 2.0}], "heat_capacity_weighted_anharmonic_linewidth_percent_of_frequency": 3.6, "cubic_forces_at_classical_thermal_displacements_percent_of_harmonic": 19, "four_phonon_percent_of_heat_carrying_phonons_scattering": 11, "tunnelling_percent_of_conductivity": 21}, "ground_state": {"method": "r²SCAN", "program": "dft", "energy_above_hull_meV_per_atom": 0, "magnetic_order": "none"}, "notes_on_the_results": {"notes": ["The direction of the lowest principal value lies 30° from a.", "The conductivity would be 11% higher without four-phonon scattering, and unchanged in the relaxation-time approximation.", "Our own correction for the longest sound waves, which phono3py's mesh samples poorly, gives 13% of the conductivity.", "The grains' walls are taken to scatter every phonon. The conductivity in grains includes 0.80 W/(m K) of tunnelling, which was calculated again with the walls' scattering added to the modes' widths. The values by axis within one grain include tunnelling.", "Tunnelling isn't calculated again for the mean values without four-phonon scattering and with one isotope of each element, but is held at 0.80 W/(m K).", "By the fitted force constants, the lowest optical mode at Γ is 96 cm⁻¹, with 75% of its kinetic energy on Ca and 22% on O (13% on O3); and the lowest mode of the waves that double the cell, at q = (1/2, 1/2, 0), is 82 cm⁻¹, moving the atoms mostly along c, with 48% of its kinetic energy on Ca, 24% on Ge and 22% on O (12% on O2). A mode can be low because its atoms are heavy, so these shares needn't show which atom is held most loosely.", "A separate calculation of its harmonic spectrum, by frozen waves, found no imaginary mode at its own wavevectors."]}, "run_times": {"this_property": ["Drawing of randomly displaced supercells: 2 s on 4 vCPUs (AMD EPYC).", "r²SCAN single point, 70 runs: from 6 s (64 atoms, 6 k-points) to 21 s (80 atoms, 4 k-points) on 16 vCPUs, summing to 11 min.", "r²SCAN single point, 20 runs: from 13 s (48 atoms, 2×2×2 k-mesh) to 18 s (80 atoms, 3 k-points) on 4 vCPUs (AMD EPYC), summing to 5.3 min.", "r²SCAN DFPT permittivity and Born charges with their ground state (16 atoms, 63 k-points, further k-points of its own for the field's response): 14 s on 16 vCPUs (AMD EPYC).", "phono3py and FourPhonon, phonon Boltzmann transport with three-phonon scattering and randomly sampled four-phonon processes, after a fit of force constants to given forces (16 atoms, 490 three-phonon q-points): 9.0 min on 16 vCPUs (AMD EPYC).", "Together these used 5.7 vCPU-hours."]}}